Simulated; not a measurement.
{"formula": "KIn(BF4)2", "space_group": "P-3", "property": "electric field gradients and quadrupole couplings", "method": {"name": "r²SCAN", "program": "dft", "known_error": "In our tests on 74 crystals, 83 quadrupole couplings of various elements lay typically 10% from the measured ones, and within 25% four times in five, though small ones can be far off."}, "notes": ["The gradients are for atoms at rest. Vzz is the tensor's principal value of largest size. A coupling is the size of eQVzz/h, for the isotope's tabulated quadrupole moment Q (Stone, IAEA, INDC(NDS)-0833, 2021). A site's number counts its element's sites in the structure's order.", "Spin–orbit coupling is left out, which can move the gradients at and beside In. In our tests it moved some heavy elements' by next to nothing, and Bi's in Bi₂Se₃ by over half.", "The remaining notes are on the crystal's structure and ground state.", "The gap of a halide in r²SCAN is typically 25 to 35% too narrow, by our tests."], "structure": {"cell": {"a": 5.272, "c": 8.513}, "sites": [["K", "1a", 0, 0, 0], ["In", "1b", 0, 0, 0.5], ["B", "2d", "1/3", "2/3", 0.2753], ["F", "2d", "1/3", "2/3", 0.4398], ["F", "6g", 0.114, 0.3932, 0.2202]], "relaxed_in": "r²SCAN", "starting_structure": "a calculated one from the Alexandria database"}, "values": {"sites": {"K": {"Vzz_1e21_V_per_m2": -2.28, "asymmetry": 0.0, "isotope": "39K", "quadrupole_coupling_size_MHz": 3.32, "highest_NQR_line_MHz": 1.66}, "In": {"Vzz_1e21_V_per_m2": -0.22, "asymmetry": 0.0, "Vzz_axis": "along c", "isotope": "115In", "quadrupole_coupling_size_MHz": 4.03, "highest_NQR_line_MHz": 0.671}, "B": {"Vzz_1e21_V_per_m2": -0.052, "asymmetry": 0.0, "isotope": "11B", "quadrupole_coupling_size_MHz": 0.051, "highest_NQR_line_MHz": 0.025}, "F1": {"Vzz_1e21_V_per_m2": 13.8, "asymmetry": 0.0}, "F2": {"Vzz_1e21_V_per_m2": 14.2, "asymmetry": 0.1}}}, "ground_state": {"method": "r²SCAN", "program": "dft", "energy_above_hull_meV_per_atom": 30, "magnetic_order": "none"}, "notes_on_the_results": {"notes": ["By Löwdin's projections, In's p orbital along the axis of Vzz holds 0.14 electrons, and the two across it 0.13 each on average. These counts move charge from anions to cations, so they compare only between sites with like neighbours, and to about 0.03 electron. In our tests an imbalance of under 0.2 electron followed the gradient poorly."]}, "run_times": {"this_property": ["r²SCAN single point with electric field gradients (12 atoms, 192 k-points): 17 s on 4 vCPUs (Intel Xeon).", "r²SCAN single point (12 atoms, 192 k-points): 23 s on 4 vCPUs (Intel Xeon).", "Together these used 2.7 vCPU-minutes."]}}